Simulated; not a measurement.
{"formula": "C9H14N4O", "space_group": "P-1", "property": "Bader charges", "method": {"name": "r²SCAN+rVV10, with Bader's analysis of the density", "program": "our DFT code", "known_error": "In our tests on over 100 crystals, our DFT code's and VASP's mean charges of an element differed by 0.01 e in the median, and by about 0.3 e at most, in perchlorates, where our DFT code's match a calculation with all the electrons."}, "notes": ["Sites are numbered by element in the order of the structure's list, and are given only where an element's atoms differ by 0.05 e or more.", "A Bader charge is not an oxidation state: in a salt it's usually smaller, and in an alloy it also counts how the atoms share the space.", "Our own script averages the atoms' charges, and gives any maximum of the density on a bond between two like atoms of a non-metal or metalloid to those atoms.", "The remaining notes are on the crystal's structure and ground state.", "In a crystal of molecules, the gap in r²SCAN+rVV10 was typically 35 to 45% narrower than by G₀W₀ in our tests."], "structure": {"cell": {"a": 6.325, "b": 8.109, "c": 9.042, "alpha": 105.7, "beta": 91.21, "gamma": 93.62}, "sites": [["C", "2i", -0.0132, 0.3457, 0.1416], ["C", "2i", 0.05, 0.422, 0.3142], ["C", "2i", 0.2062, 0.1124, 0.1244], ["C", "2i", 0.2518, 0.025, 0.6669], ["C", "2i", 0.278, 0.3802, 0.3413], ["C", "2i", 0.2792, 0.1829, 0.2966], ["C", "2i", 0.3489, 0.3675, 0.0683], ["C", "2i", 0.4244, 0.4523, 0.2376], ["C", "2i", 0.484, 0.1172, 0.3288], ["H", "2i", -0.0149, 0.1432, 0.6484], ["H", "2i", 0.056, 0.6323, 0.6145], ["H", "2i", 0.0488, 0.5526, 0.9113], ["H", "2i", 0.039, 0.561, 0.3486], ["H", "2i", 0.0647, 0.0254, 0.1135], ["H", "2i", 0.1135, 0.1952, 0.8319], ["H", "2i", 0.1542, 0.7437, 0.8747], ["H", "2i", 0.1654, 0.1364, 0.3688], ["H", "2i", 0.312, 0.4645, 0.0101], ["H", "2i", 0.3295, 0.0415, 0.058], ["H", "2i", 0.3275, 0.4335, 0.4622], ["H", "2i", 0.4197, 0.5918, 0.2668], ["H", "2i", 0.4112, 0.5734, 0.7423], ["H", "2i", 0.4693, 0.2912, 0.0025], ["O", "2i", 0.4165, 0.8138, 0.5345], ["N", "2i", 0.12, 0.1516, 0.7142], ["N", "2i", 0.1573, 0.2513, 0.0569], ["N", "2i", 0.2354, 0.9093, 0.5315], ["N", "2i", 0.423, 0.0102, 0.7579]], "relaxed_in": "r²SCAN+rVV10", "starting_structure": "a measured one from the Crystallography Open Database"}, "values": {"mean_charges_e": {"C": 0.43, "H": 0.09, "O": -0.81, "N": -1.08}, "charges_of_unlike_sites_e": {"C1": 0.33, "C2": -0.01, "C3": 0.33, "C4": 1.59, "C5": 0.06, "C6": 0.04, "C7": 0.32, "C8": -0.01, "C9": 1.23, "H1": 0.48, "H2": 0.01, "H3": 0.0, "H4": 0.02, "H5": 0.03, "H6": 0.49, "H7": 0.01, "H8": 0.06, "H9": 0.01, "H10": 0.06, "H11": 0.02, "H12": 0.03, "H13": -0.01, "H14": 0.03, "N1": -1.31, "N2": -1.07, "N3": -0.66, "N4": -1.26}, "mean_basin_volumes_Å3": {"C": 7.2, "H": 5.8, "O": 13.2, "N": 14.6}}, "ground_state": {"method": "r²SCAN+rVV10", "program": "our DFT code", "energy_above_hull_meV_per_atom": 208, "magnetic_order": "none"}, "notes_on_the_results": {"notes": ["The basins leave out 2% of the cell, where the density is under 0.001 electrons per bohr³.", "The remaining notes are on the crystal's structure and ground state.", "Its volume ends 8% smaller than in the measured structure from which it began. The calculation leaves out thermal and zero-point expansion."]}, "run_times": {"this_property": ["Our DFT code, r²SCAN+rVV10 single point with Bader charges (56 atoms, 96 k-points): 27 s on 16 vCPUs (AMD EPYC)."]}}